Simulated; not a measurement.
{"formula": "SrCr2P2", "space_group": "I4/mmm", "property": "Bader charges", "method": {"name": "r²SCAN, with Bader's analysis of the density", "program": "our DFT code", "known_error": "In our tests on over 100 crystals, our DFT code's and VASP's mean charges of an element differed by 0.01 e in the median, and by about 0.3 e at most, in perchlorates, where our DFT code's match a calculation with all the electrons."}, "notes": ["A Bader charge is not an oxidation state: in a salt it's usually smaller, and in an alloy it also counts how the atoms share the space.", "Our own script averages the atoms' charges, and gives any maximum of the density on a bond between two like atoms of a non-metal or metalloid to those atoms.", "Electrons between the atoms, as in an electride, count as an atom's unless the density has a maximum there.", "The remaining notes are on the crystal's structure and ground state.", "r²SCAN can give a metal moments that are too large, or that the real one lacks, and can choose the wrong order.", "r²SCAN's large moments on Cr made several metals' volumes over 5% too large in our tests."], "structure": {"cell": {"a": 3.957, "c": 12.054}, "sites": [["Sr", "2a", 0, 0, 0], ["Cr", "4d", 0, 0.5, 0.25], ["P", "4e", 0, 0, 0.3611]], "relaxed_in": "r²SCAN", "starting_structure": "a calculated one, made by putting other elements into a structure from the Materials Project or the Crystallography Open Database and relaxing it with the learned potential PET-OMat"}, "values": {"mean_charges_e": {"Sr": 1.45, "Cr": 0.79, "P": -1.52}, "mean_basin_volumes_Å3": {"Sr": 18.7, "Cr": 12.3, "P": 25.5}}, "ground_state": {"method": "r²SCAN", "program": "our DFT code", "energy_above_hull_meV_per_atom": 0, "magnetic_order": "antiferromagnetic"}, "run_times": {"this_property": ["Our DFT code, r²SCAN single point with Bader charges (10 atoms, 486 k-points, spin-polarised): 13 s on 16 vCPUs (AMD EPYC)."]}}